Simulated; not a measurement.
{"fragment": "MoF5", "formula": "MoF5", "covered_by": "Zn*, 16 in the cell, or 14.3 a nm²", "face": "Mo(110)", "about": "Part of a network of reactions for the thermal atomic layer deposition of Mo on itself. The slab was cut from the crystal at rev-vdW-DF2's lattice (a = 3.149 Å), and is 6.7 Å thick, with its lowest 50% of atoms held. In rev-vdW-DF2's tests of this slab with Cl, CO and an adatom, a finer k-mesh than the energies' moved an energy of adsorption by up to 0.03 eV (1.5%), a wider cell (where the site was the same) by 0.02 eV (0.8%), and more held layers by 0.02 eV (0.9%), where the percentages are of those energies' mean size. ", "method": "Plane-wave PAW DFT in our DFT code. rev-vdW-DF2 made the structures and vibrations, from starts that learned potentials proposed, and r²SCAN+rVV10, optB88-vdW and RPBE are single points on those structures. optB88-vdW is close kin to rev-vdW-DF2, so their agreement shows little. RPBE has no dispersion, so it binds large fragments too weakly, to the slab and to each other. A star marks what is adsorbed. Energies are electronic, with no zero-point energy unless they say so. PET-MAD ran with D3 dispersion. The slab is Mo64, with its lowest 32 atoms held, in a cell of 1.12 nm² by 25 Å, with a dipole correction. Its k-mesh is 2×2 shifted for structures and 3×3 for energies, which are extrapolated from a Gaussian smearing of 0.2 eV. Each energy had a search for lower electronic states. rev-vdW-DF2's also tested for a magnet, and the other methods have spin only where it found one. In a bond or a structure the slab's atoms are marked (s) and the layer's (l), and z is from the slab's highest atom under the layer alone. Atoms count as bonded within 1.22 times the sum of their covalent radii plus 0.1 Å, and hollows of different stacking aren't told apart. Wavenumbers are with the slab held still, so by the reduced mass the stretch of a bond to one of its atoms is too low, by up to about half where that atom is much the lighter. The layer is held still too, so the stretch of a heavy atom's bond to one of its light atoms can be several times too low. The layer serves as the surface. Its atoms stay near their places in the lowest arrangement found in which all touch the slab, and none of the slab's moves by over about 1.8 Å. Each energy is taken against that layer alone. Whatever the equation names is added to the whole layer. Whether such a layer would form, or last at a process's temperature, isn't tested here.", "the_layer_alone_in_rev-vdW-DF2": {"copies_by_their_bonds": {"Zn to 4 Mo": 16}, "contacts_of_bonding_length_between_copies": {"Zn–Zn": 32}}, "known_errors": ["Against 9 binding energies of H, O and small molecules on Ru, Rh and Ir, derived from measurements, the mean absolute error was 0.33 eV (29% of the mean size) in rev-vdW-DF2, 0.49 (43%) in r²SCAN+rVV10, 0.33 (29%) in optB88-vdW and 0.29 (25%) in RPBE. In rev-vdW-DF2, all of them were too strong. RPBE's error is mostly that of NH₃ and two alkanes, which it binds too weakly or not at all. In rev-vdW-DF2, 7 differences between them of over 0.2 eV (0.61 on average) were 25% off, and 100% had the right sign. So rev-vdW-DF2 missed our pass mark (0.2 eV and 25%, with differences under 50% off and 85% right in sign). Trends between faces are barely tested. No measured case had a halogen, a precursor or a large ligand, or was on Mo or a compound.", "In all 26 whole reactions that were checked against tabulated enthalpies (of metal halides, carbonyls and RuO₄), all four methods put the way from the gaseous precursor to the film too far uphill, by a mean 1.6 to 1.9 eV a molecule (47% to 57% of the mean size). Their spread doesn't show this error, and how it's shared among the steps is unknown.", "That check is of clean faces. Among spectators only two values were checked, water's binding among O on Ru and CO's barrier to burning among O on Rh (with 0.44 of a layer, against the measured 0.5), and the mean absolute error was 0.18 eV (20% of the mean size) in rev-vdW-DF2, 0.33 (37%) in r²SCAN+rVV10, 0.18 (21%) in optB88-vdW and 0.27 (30%) in RPBE. These are too few for a pass.", "A lower arrangement may exist. A fragment that is no step's reactant has seldom had such a start.", "Of 161 random states and tops on covered faces, a search twice as long from another seed found one lower by over 0.1 eV for 29 (18%), by 1.12 eV at most, and only a higher one for 25. It found one for 1 of the 2 that had none.", "In 14 random cases with no spin in the narrower cells, VASP's r²SCAN+rVV10 gave the saddles' heights over their two ends within 0.008 eV of this program's on average (1.0% of their mean size), and 0.04 eV at worst."], "search": "The learned potential PET-MAD relaxed 112 starts, and then 96 changes to the lowest. The starts brought the free molecule down onto the layer, and as that could bond its centre to the surface, 72 more were docked. Another learned potential relaxed the lowest again, with more starts. DFT relaxed 5 of the proposed structures.", "reaction": "MoF5(g) → MoF5*", "its_energy_eV": {"covered": {"rev-vdW-DF2": -1.21, "r²SCAN+rVV10": -1.97, "optB88-vdW": -1.41, "RPBE": 0.02, "range": "1.99 eV, 173% of their mean size (0.76 eV without RPBE)", "signs": "too near zero to tell"}, "clean": {"rev-vdW-DF2": -4.0, "r²SCAN+rVV10": -4.52, "optB88-vdW": -4.08, "RPBE": -2.62}}, "rise_from_the_clean_face_eV": {"rev-vdW-DF2": 2.79, "r²SCAN+rVV10": 2.55, "optB88-vdW": 2.67, "RPBE": 2.64, "range": "0.24 eV, 9% of their mean size (0.24 eV without RPBE)", "signs": "agree"}, "in_rev-vdW-DF2": {"bonded": "Mo to 2 Zn; F to 1 Zn (×4)", "bonded_on_the_clean_face": "Mo to 4 Mo; F to 1 Mo (×4)", "bonds_to_the_slab_Å": {"Mo1–Zn(l)": [2.53, 3.1], "F2–Zn(l)": [2.09], "F3–Zn(l)": [2.05], "F5–Zn(l)": [2.1], "F6–Zn(l)": [2.1]}, "own_bonds_Å": {"Mo1–F2": 2.0, "Mo1–F3": 2.09, "Mo1–F4": 1.86, "Mo1–F5": 2.11, "Mo1–F6": 1.99}, "bader_charge_e": -1.39, "bader_charges_e": {"Mo1": 1.95, "F2": -0.69, "F3": -0.7, "F4": -0.57, "F5": -0.71, "F6": -0.68}, "work_function_eV": {"the_layer_alone": 4.59, "with_it": 5.33}, "moment_of_the_cell_μB": 1.43, "wavenumbers_cm-1": "54 59 75 87 150 161 178 202 230 264 272 298 310 330 349 423 469 649", "structure_Å": "Mo1 0.00 0.00 4.41; F2 -1.32 -1.50 4.24; F3 -1.86 0.92 4.17; F4 0.07 1.31 5.73; F5 1.96 0.74 4.16; F6 1.13 -1.63 4.24; Zn(l) 0.14 0.96 2.07; Zn(l) 1.19 -1.77 2.15; Zn(l) -1.69 -1.79 2.20; Zn(l) -2.60 0.92 2.26; Zn(l) 2.88 0.91 2.28"}, "doubts": ["Some of these results are doubtful; see the notes after them."], "notes_on_the_results": {"doubts": ["In rev-vdW-DF2 4 of 5 starts of MoF5* on the clean face didn't stay as they were. The lowest of those became MoF4* + F*, 0.76 eV below the given state, which may be short-lived.", "On PET-MAD 55 of 64 starts of MoF5* on the clean face broke up, so it may split as it lands. Its state is only the lowest that stayed whole."]}, "run_times": ["a search for a fragment's layers with the learned potential PET-MAD (89 atoms): 1,170 s on 16 vCPUs (AMD EPYC).", "anneals by molecular dynamics, and relaxations with a learned potential, and not DFT (80 atoms): 114 s on one shared H100.", "relaxations with a learned potential, and not DFT, 2 runs (80 to 86 atoms): 1 to 15 s each on one shared H100.", "rev-vdW-DF2 relaxation of a slab in our DFT code, 6 runs (80 to 86 atoms): 41 to 508 s each on 16 vCPUs (AMD EPYC, Intel Xeon).", "rev-vdW-DF2 single point on a slab in our DFT code, with a search for lower electronic states, 5 runs (80 to 86 atoms): 25 to 530 s each on 16 vCPUs (AMD EPYC, Intel Xeon).", "a search for a fragment's poses with the learned potential PET-MAD (86 atoms): 855 s on 16 vCPUs (AMD EPYC).", "r²SCAN+rVV10 single point on a slab in our DFT code, with a search for lower electronic states, 2 runs (80 to 86 atoms): 216 to 501 s each on 16 vCPUs (AMD EPYC).", "optB88-vdW single point on a slab in our DFT code, with a search for lower electronic states, 2 runs (80 to 86 atoms): 76 to 446 s each on 16 vCPUs (AMD EPYC).", "RPBE single point on a slab in our DFT code, with a search for lower electronic states, 2 runs (80 to 86 atoms): 56 to 822 s each on 16 vCPUs (AMD EPYC, Intel Xeon).", "rev-vdW-DF2 force constants of an adsorbate by finite differences in our DFT code (86 atoms): 3,077 s on 16 vCPUs (Intel Xeon)."]}